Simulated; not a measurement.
{"film": "Ni2Si", "face": "δ-Ni₂Si(100)", "precursor": "Ni(CO)4", "co_reactants": ["SiH3N(CH3)2"], "about": "A calculated cycle of thermal atomic layer deposition (ALD), in growth on one face of the film itself, so it says nothing of nucleation on another material. Its values are calculated, and use a measurement only where they say so. The precursor and the process may never have been tried, and volatility wasn't calculated. * marks an adsorbed species, (g) a gas and (s) a solid. Formulas show which atoms are joined, and no multiple bonds.", "caveat": "In rev-vdW-DF2's tests of this slab with Cl, CO and an adatom, a finer k-mesh than the energies' moved an energy of adsorption by up to 0.007 eV (0.5%), a wider cell (where the site was the same) by 0.009 eV (0.7%), and more held layers by 0.07 eV (5.0%), where the percentages are of those energies' mean size. The film is taken to be this form of the crystal, though it may grow in another, or be amorphous.", "series": ["Thermal ALD on δ-Ni₂Si(100) with SiH3N(CH3)2, in which the metal's precursor changes", "Thermal ALD on δ-Ni₂Si(100) from Ni(CO)4, in which the co-reactant changes", "Thermal ALD from Ni(CO)4 and SiH3N(CH3)2, in which the film or its face changes"], "conditions": "Ni(CO)4 at 10 Pa for 2 s, then SiH3N(CH3)2 at 100 Pa for 10 s, each followed by 5 s in vacuum.", "method": {"slab": "The slab was cut from the crystal at rev-vdW-DF2's lattice (a = 5.016, b = 3.715, c = 7.040 Å), and is 6.9 Å thick, with its lowest 44% of atoms held and Ni outermost. In rev-vdW-DF2 it had the lowest surface energy, by only 1 to 3%, of 57 endings of 9 low-index faces that aren't polar, each in its smallest cell, at chemical potentials midway between those of the film's equilibria with its two neighbouring solids.", "dft": "Plane-wave PAW DFT in our DFT code. Each adsorbed fragment and each step was calculated alone on a slab about 11 to 14 Å wide. Learned potentials proposed poses and paths, and rev-vdW-DF2 gave the structures and the adsorbates' harmonic vibrations. r²SCAN+rVV10, optB88-vdW and RPBE are single points on those. optB88-vdW is close kin to rev-vdW-DF2, so their agreement shows little. RPBE has no dispersion, and can leave a molecule unbound on those structures, which acts as a false barrier to its landing, so its kinetics means little for bulky precursors.", "network": "The steps were listed by rule: the loss of each ligand, the scissions of small fragments, chosen transfers of H and of ligands, and the ways to volatile products. A step outside that list may be faster. A metal complex or silane that any of our cycles doses is taken only in the pose in which it lands, even where a step makes it on the face. Some have a form that is lower by 0.2 to about 2 eV, so such a step can be far too slow. A larger ligand breaks down only by the one or two routes that a rough search with the learned potential PET-MAD found easiest, and takes H in one order. That choice matters: for one Ru precursor, adding other cycles' carbon fragments cut the growth 7 to 600 times, and the precursor's own deposition thousands of times.", "rates": "Harmonic transition-state theory, on the adsorbates' own modes less a saddle's lowest, with those under 50 cm⁻¹ raised to that, and ideal gases with their full entropy. There's no tunnelling, and equivalent paths count once. Diffusion and a molecule's landing in its adsorbed state are assumed to have no barrier. An atom joins or leaves a solid, with no barrier, as a bare adatom. On a flat face a lone one usually lies well above the solid, so the last ligand may leave more easily at a real step or island. A metal atom can also do so with one of the face's O, as at a kink, and in a further run with one halogen. Either can give etching, which may or may not be real. Where DFT's layers of a compound film's own elements, or of Al or Zn, gather into islands, atoms also pass straight between those and the solids, which can speed etching as well as growth, though a step's values are a lone adatom's. Other atoms first have to leave theirs.", "simulation": "Our own mean-field rate equations, with 15 sites a nm² and nothing fitted to measurements, ran from the clean face for up to 100 cycles. Residues can go on building up for thousands, so even a growth that isn't marked as still changing may later fall, or stop. By-products never return, one with a metal, Si or B but no C or H leaves no faster than its vapour pressure in that functional allows (where it isn't also a reactant, and the calculated solids and 100 Pa of O2 can make it up; RPBE's is often many powers of ten above the others', and can give false etching), and the face keeps its structure. In a cycle, residues stay on top and block the face, and a solid that their chemical potentials favour is only noted. The precursor was also run by itself, on the steps that all its cycles on this face share, and once more with its metal's carbides, nitrides, oxides and phosphides free to grow and one atomic layer of the film within reach. Any carbon of its own can also become graphite, with no barrier, in a third such run, and in no other. In those three its own O, and its N except on a nitride, are crowded as its other fragments are. No other solid has a surface of its own, so the model can miss the growth of an oxide that ends a real window. The cycles ended sooner only where they repeated exactly, or were very slow to integrate. Any others are marked as still changing if their deposit varied by over 5% plus 0.005 atoms a nm² in the last 30, unless they swing. A swing's mean can depend on the time steps. The metal and each calculated compound of the film's two elements can grow, with no barrier to nucleation or to mixing, though a bare metal atom reaches a compound only through its pure solid, and one atomic layer of the earlier film can react in each cycle, or in the whole of a reactant's run by itself. Many windows rest on that depth. Si or B that nothing takes up stays adsorbed, so its dose limits itself by assumption. Bare foreign adatoms that are under 1e-20 a site name no solid, unless the face also holds islands of them, or bare carbon chains.", "crowding": "A fragment's binding weakens as in DFT's layers of it, or of one with the same two or more atoms other than H, and steeply beyond the densest, which a small cell can make too sharp for a large ligand. Any other, and NH3, is raised by the layer's spreading pressure times its van der Waals footprint, and if it's volatile by at most its binding. Any attraction in DFT's layers is left out, unless single atoms gather into islands. A gas with a calculated vapour pressure counts as volatile above 1e-4 Pa, a sharp switch that can itself start or stop the growth. Only this cycle's own layers lend their curves, so another cycle on this face may crowd the same fragment differently. A molecule that may lie on top of the layer takes almost no room, so one that evaporates slowly can pile up past a layer. A metal complex's saddle is raised as its reactants are, and any other by the mean of its two sides. There are no hydrogen bonds between unlike species, so NH3 and H2O are hindered too much. In 5678 of our rev-vdW-DF2 calculations of a fragment or a saddle in a layer of another, made after this rule was chosen, the mean rise was 0.52 eV, and 0.80 eV by this rule, whose mean error was 0.50 eV (77% of the rises' mean size). 40% of those layers were of O, CO, Cl or F, and 75% on pure metals. A full layer can jam, since a step's products need their whole size in it, which can give a false lack of growth. Growth can be very sensitive to those sizes: making one residue 7% smaller cut one cycle's a hundredfold, and giving fragments that differ only in H their own sizes, in place of one, moved some onsets by over 200 K, in several functionals alike. The model also assumes that H crowds only H, that bare metal atoms crowd only each other, that a co-reactant's own O, N, halogen, Si, B, Al or Zn species crowd only each other (but for O beside a halide or oxide precursor), and that all the rest crowd each other. In DFT's layers those groups do crowd each other. The assumption stands in for a real layer's defects and for reactions on top of it, so the groups' amounts can add up to more than a real face holds. One further run has a single group. Where a layer was calculated in two cells, and its lone fragment binds more strongly in the wider one than in the narrower, that gain is left out, as is any smaller repulsion."}, "checks_against_measurements": ["This model missed our pass mark against published processes (70% of each outcome right, and temperatures within 50 K, better than guessing their median and 75% in order). So did an earlier version, whose cases guided its changes. It ran at its own doses, on flat faces, and is fitted to no case, but wasn't built blind to any. Growth counted, self-limited or not, at any temperature that the paper tried, unless one foreign solid stayed favoured. The figures are rev-vdW-DF2's. Its new cases are too few for a pass. Of 6 processes that grew the metal, it grew it in 3, but all of those are just old cases with one more dose. In 6 that grew an oxide or a nitride, it grew no metal, but nothing else either. For 7 precursors, its temperatures of decomposition were a mean 219 K from the published ones (42% of the absolute temperature; +162 K with its sign), or 120 K (23%; +40 K) if their carbon can become graphite, against 85 K for guessing their median. Many of the published ones are only upper bounds, and one is disputed. On the old cases, which are no test of the changes, it grew the metal in 19 of the 24 that did (RPBE in 4, and rev-vdW-DF2 in 2 if every adsorbate crowds every other), and wrongly in 3 of the 11 that didn't. It was off by 78 K (16%; +58 K) in 18 lowest reported temperatures of growth, against 47 K for guessing, and by 267 K (50%; +255 K) in 8 of decomposition, or 126 K (24%; +37 K) with graphite, against 86 K. Temperatures outside 50 to 650 °C count as those ends, and without graphite 9 of the 15 precursors didn't decompose below 650 °C. Most of the processes that grew the metal burn the ligands of Ru, Rh or Ir, and none confirms the model's growth from a chloride, or of a silicide or an aluminide.", "Against the tabulated enthalpies of 26 whole reactions of 12 precursors (halides, carbonyls and RuO₄), for each molecule of precursor, the mean absolute error was 1.57 eV (47% of the mean size) in rev-vdW-DF2, 1.59 (47%) in r²SCAN+rVV10, 1.94 (57%) in optB88-vdW and 1.76 (52%) in RPBE. Every one was too far uphill in every method, so the methods' spread doesn't show this error. VASP repeated three of them in all but RPBE, and was a further 0.05 to 0.36 eV uphill (2% to 13% of the error). In rev-vdW-DF2, 93 differences between them of over 0.3 eV (5.1 on average) were 15% off, and 95% had the right sign. So rev-vdW-DF2 missed our pass mark (0.5 eV and 15%). For 3 that burn two precursors' ligands, the mean absolute error was 5.53 eV (8.9% of the mean size) in rev-vdW-DF2, 4.46 (7.1%) in r²SCAN+rVV10, 5.67 (9.1%) in optB88-vdW and 4.88 (7.8%) in RPBE. So rev-vdW-DF2 missed our pass mark (the same).", "Against 15 barriers of small molecules on Ru, Rh, Ir and NiAl, derived from measurements (three are those of functionals that match molecular beams, one of them RPBE), the mean absolute error was 0.41 eV (46% of the mean size) in rev-vdW-DF2, 0.50 (55%) in r²SCAN+rVV10, 0.35 (39%) in optB88-vdW and 0.16 (18%) in RPBE. On average rev-vdW-DF2 put the 7 from the gas 0.56 eV (77%) too low, the 5 splittings on the surface 0.29 eV (31%) too low and the 3 recombinations 0.28 eV (22%) too high. In rev-vdW-DF2, 29 differences between them of over 0.2 eV (0.87 on average) were 58% off, and 86% had the right sign. So rev-vdW-DF2 missed our pass mark (0.2 eV and 25%, with differences under 50% off and 85% right in sign). RPBE met it. Trends between faces are barely tested. No measured case had a halogen, a precursor or a large ligand, or was on Mo or a silicide.", "Against 9 binding energies of H, O and small molecules on Ru, Rh and Ir, derived from measurements, the mean absolute error was 0.33 eV (29% of the mean size) in rev-vdW-DF2, 0.49 (43%) in r²SCAN+rVV10, 0.33 (29%) in optB88-vdW and 0.29 (25%) in RPBE. In rev-vdW-DF2, all of them were too strong. RPBE's error is mostly that of NH₃ and two alkanes, which it binds too weakly or not at all. In rev-vdW-DF2, 7 differences between them of over 0.2 eV (0.61 on average) were 25% off, and 100% had the right sign. So rev-vdW-DF2 missed our pass mark (0.2 eV and 25%, with differences under 50% off and 85% right in sign). Trends between faces are barely tested. No measured case had a halogen, a precursor or a large ligand, or was on Mo or a compound."], "this_network": {"fragments": 70, "steps": {"with a saddle": 112, "with no saddle on their lowest proposed path": 1}, "layers": 20}, "how_steps_are_given": "Each functional's list is the reaction energy and the barrier (electronic, in eV), and log10 of the rate constant per second at 200, 300 and 400 °C. All are for the bare face, and count from reactants that lie apart, so crowding changes them. A rate is the constant times each reactant's coverage, and a landing's is for one site at its dose's pressure. The bonds and the prefactor are rev-vdW-DF2's, and the prefactor goes with the electronic barrier at 300 °C. The lists of fastest steps rank only scissions, chosen transfers and desorption, and not additions or most other reverse steps, which may be faster.", "cycle": {"simulation": "rev-vdW-DF2's at 50 °C", "outcome": "unlimited growth, off the film's composition, with solid C favoured", "its last cycle's balance for each Ni atom, to two figures, without traces but with side reactions, which an endless supply of gas can make huge": "Ni(CO)4(g) + 2 SiH3N(CH3)2(g) → NiSi2(s) + 2 CH3NCH2(g) + 4 CO(g) + 4 H2(g)", "route": "One closed route along that cycle's net flows, for one unit of NiSi2. Others run beside it, so its net reaction needn't be the balance.", "net": {"reaction": "Ni(CO)4(g) + 2 SiH3N(CH3)2(g) → NiSi2(s) + 2 CH3NCH2(g) + 4 CO(g) + 4 H2(g)", "electronic energy, and free energy at 200, 300 and 400 °C with each gas at 1 bar, in eV": {"rev-vdW-DF2": [4.38, -0.51, -1.39, -2.27], "r²SCAN+rVV10": [4.8, -0.09, -0.97, -1.85], "optB88-vdW": [4.58, -0.31, -1.19, -2.07], "RPBE": [4.07, -0.82, -1.7, -2.58]}, "agreement": "The functionals agree on the sign at 300 °C, where they differ by up to 0.73 eV, or 56% of its mean size.", "by_other_methods": {"about": "Enthalpy at 298 K, partly from measurement. The gases and the solid's free atoms are in each method, in Gaussians, with rev-vdW-DF2's vibrations. The atoms condense by their elements' measured enthalpies of sublimation (CRC Handbook, 2000), and a compound forms from its elements in rev-vdW-DF2. It has no spin–orbit coupling, whose lowering of a heavy atom would put deposition further downhill. No rate or simulation uses it. Against the tabulated enthalpies of 12 reductions of gaseous halides and oxides by H₂, the mean absolute error was 0.46 eV (20% of the mean size) in ωB97M-V, 0.55 (23%) in ωB97M(2) and 0.35 (15%) in CCSD(T). So ωB97M-V missed our pass mark (0.5 eV and 15%). On the 26 reactions by which the slabs' methods were checked, the mean absolute error was 0.72 eV (21% of the mean size) in ωB97M-V, 0.85 (25%) in ωB97M(2) and 0.32 (9.4%) in CCSD(T). On the 3 that burn ligands, the mean absolute error was 1.68 eV (2.7% of the mean size) in ωB97M-V, 1.68 (2.7%) in ωB97M(2) and 0.32 (2.1%) in CCSD(T) (on the 1 that gave a value). No scored case had Rh or Ir. The double hybrid ωB97M(2) can break down on Ni and Co complexes: it gives 4.0 eV for Ni(CO)4 → Ni + 4 CO, over twice CCSD(T)'s 1.9. No scored case had Co.", "enthalpy_at_25_°C_eV": {"CCSD(T)": 2.97, "ωB97M-V": 2.25, "ωB97M(2)": 5.42}}}, "doses": [{"dose": "Ni(CO)4", "sum": "0.24 NiSi2(s) + Ni(CO)4(g) → 0.04 Ni31Si12(s) + 4 CO(g)", "steps": [{"step": "Ni(CO)4(g) → Ni(CO)4*", "rev-vdW-DF2": [-2.02, 0.0, 3.8, 3.7, 3.7], "r²SCAN+rVV10": [-2.21, 0.0, 3.8, 3.7, 3.7], "optB88-vdW": [-2.09, 0.0, 3.8, 3.7, 3.7], "RPBE": [-0.99, 0.0, 3.8, 3.7, 3.7]}, {"step": "Ni(CO)4* → Ni(CO)3* + CO*, with no saddle by assumption", "note": "Many starts of Ni(CO)4* fell apart as they relaxed on the learned potential PET-MAD, so the simulation lets it split and rejoin with no saddle, beside any path that has one. DFT didn't test that.", "reaction_energy_eV": {"rev-vdW-DF2": -1.9, "r²SCAN+rVV10": -2.14, "optB88-vdW": -1.71, "RPBE": -1.65}}, {"step": "Ni(CO)3* → Ni(CO)2* + CO*", "rev-vdW-DF2": [-0.22, 0.37, 9.1, 9.8, 10.3], "r²SCAN+rVV10": [-0.23, 0.46, 8.2, 9.1, 9.7], "optB88-vdW": [-0.18, 0.33, 9.6, 10.2, 10.7], "RPBE": [-0.34, 0.28, 10.2, 10.7, 11.1], "bonds_at_the_saddle": "Ni–C 3.56 Å", "log10_prefactor": 13.1}, {"step": "Ni(CO)2* → Ni(CO)* + CO*", "rev-vdW-DF2": [-0.34, 0.15, 11.5, 11.8, 12.0], "r²SCAN+rVV10": [-0.34, 0.14, 11.5, 11.8, 12.0], "optB88-vdW": [-0.42, 0.08, 12.2, 12.4, 12.5], "RPBE": [-0.48, 0.09, 12.1, 12.3, 12.4], "bonds_at_the_saddle": "Ni–C 2.24 Å", "log10_prefactor": 13.1}, {"step": "Ni(CO)* → Ni* + CO*", "rev-vdW-DF2": [0.04, 0.47, 7.5, 8.4, 9.0], "r²SCAN+rVV10": [0.05, 0.45, 7.8, 8.7, 9.2], "optB88-vdW": [0.04, 0.52, 7.0, 8.0, 8.7], "RPBE": [0.02, 0.52, 7.1, 8.1, 8.7], "bonds_at_the_saddle": "Ni–C 2.55 Å", "log10_prefactor": 12.6}, {"step": "CO* → CO(g)", "times": "4", "rev-vdW-DF2": [1.84, 1.84, -3.3, 0.0, 2.2], "r²SCAN+rVV10": [2.01, 2.01, -5.1, -1.6, 0.9], "optB88-vdW": [1.78, 1.78, -2.7, 0.4, 2.6], "RPBE": [1.5, 1.5, 0.3, 2.9, 4.7], "log10_prefactor": 16.1}, {"step": "Ni* → Ni(s)", "reaction_energy_eV": {"rev-vdW-DF2": -0.06, "r²SCAN+rVV10": -0.2, "optB88-vdW": -0.02, "RPBE": 0.08}}, {"step": "NiSi2(s) → NiSi(s) + Si*", "times": "0.24", "reaction_energy_eV": {"rev-vdW-DF2": -0.44, "r²SCAN+rVV10": -0.28, "optB88-vdW": -0.45, "RPBE": -0.49}}, {"step": "31/19 NiSi(s) → 1/19 Ni31Si12(s) + Si*", "times": "0.76", "reaction_energy_eV": {"rev-vdW-DF2": 0.09, "r²SCAN+rVV10": 0.13, "optB88-vdW": 0.09, "RPBE": -0.04}}, {"step": "Ni(s) + Si* → NiSi(s)", "reaction_energy_eV": {"rev-vdW-DF2": -0.54, "r²SCAN+rVV10": -0.59, "optB88-vdW": -0.5, "RPBE": -0.42}}]}, {"dose": "SiH3N(CH3)2", "sum": "0.04 Ni31Si12(s) + 2 SiH3N(CH3)2(g) → 1.24 NiSi2(s) + 2 CH3NCH2(g) + 4 H2(g)", "steps": [{"step": "SiH3N(CH3)2(g) → SiH3N(CH3)2*", "times": "2", "rev-vdW-DF2": [-2.26, 0.0, 5.0, 4.9, 4.9], "r²SCAN+rVV10": [-2.56, 0.0, 5.0, 4.9, 4.9], "optB88-vdW": [-2.16, 0.0, 5.0, 4.9, 4.9], "RPBE": [-1.14, 0.0, 5.0, 4.9, 4.9]}, {"step": "SiH3N(CH3)2* → SiH2N(CH3)2* + H*", "times": "2", "rev-vdW-DF2": [-0.45, 0.16, 12.8, 13.0, 13.1], "r²SCAN+rVV10": [-0.59, 0.13, 13.0, 13.1, 13.1], "optB88-vdW": [-0.29, 0.18, 12.6, 12.8, 13.0], "RPBE": [-0.5, 0.07, 13.0, 13.1, 13.1], "bonds_at_the_saddle": "Si–H 2.03 Å", "log10_prefactor": 14.4}, {"step": "SiH2N(CH3)2* → SiHN(CH3)2* + H*", "times": "2", "rev-vdW-DF2": [0.24, 0.25, 11.1, 11.5, 11.8], "r²SCAN+rVV10": [0.31, 0.31, 10.3, 11.0, 11.4], "optB88-vdW": [0.25, 0.27, 10.9, 11.4, 11.7], "RPBE": [0.19, 0.21, 11.6, 11.9, 12.2], "bonds_at_the_saddle": "Si–H 2.30 Å", "log10_prefactor": 13.8}, {"step": "SiHN(CH3)2* → SiN(CH3)2* + H*", "times": "2", "rev-vdW-DF2": [0.23, 0.27, 10.9, 11.4, 11.7], "r²SCAN+rVV10": [0.28, 0.32, 10.4, 11.0, 11.4], "optB88-vdW": [0.25, 0.3, 10.6, 11.1, 11.5], "RPBE": [0.18, 0.22, 11.4, 11.8, 12.1], "bonds_at_the_saddle": "Si–H 2.37 Å", "log10_prefactor": 13.8}, {"step": "SiN(CH3)2* → N(CH3)2* + Si*", "times": "2", "rev-vdW-DF2": [0.08, 0.84, 3.6, 5.1, 6.2], "r²SCAN+rVV10": [0.2, 0.92, 2.7, 4.3, 5.5], "optB88-vdW": [0.08, 0.84, 3.6, 5.1, 6.1], "RPBE": [0.29, 1.18, -0.1, 2.0, 3.6], "bonds_at_the_saddle": "N–Si 2.71 Å", "log10_prefactor": 12.5}, {"step": "N(CH3)2* → CH3NCH2* + H*", "times": "2", "rev-vdW-DF2": [0.38, 0.81, 6.6, 7.8, 8.7], "r²SCAN+rVV10": [0.4, 0.86, 6.0, 7.4, 8.3], "optB88-vdW": [0.43, 0.85, 6.1, 7.5, 8.4], "RPBE": [0.11, 0.67, 8.0, 9.0, 9.7], "bonds_at_the_saddle": "C–H 1.65 Å", "log10_prefactor": 14.9}, {"step": "CH3NCH2* → CH3NCH2(g)", "times": "2", "rev-vdW-DF2": [1.5, 1.5, 1.5, 4.1, 5.9], "r²SCAN+rVV10": [1.66, 1.66, -0.2, 2.6, 4.6], "optB88-vdW": [1.52, 1.52, 1.3, 3.9, 5.7], "RPBE": [0.82, 0.82, 8.8, 10.0, 10.9], "log10_prefactor": 17.3}, {"step": "2/7 Ni31Si12(s) + Si* → 31/7 Ni2Si(s)", "times": "0.14", "reaction_energy_eV": {"rev-vdW-DF2": -0.79, "r²SCAN+rVV10": -0.94, "optB88-vdW": -0.69, "RPBE": -0.68}}, {"step": "1/3 Ni2Si(s) + Si* → 2/3 NiSi2(s)", "times": "1.86", "reaction_energy_eV": {"rev-vdW-DF2": 0.32, "r²SCAN+rVV10": 0.2, "optB88-vdW": 0.32, "RPBE": 0.39}}, {"step": "2 H* → H2*", "times": "4", "rev-vdW-DF2": [-0.04, 0.4, 9.3, 10.1, 10.7], "r²SCAN+rVV10": [-0.05, 0.37, 9.7, 10.4, 10.9], "optB88-vdW": [-0.09, 0.4, 9.4, 10.2, 10.7], "RPBE": [-0.01, 0.47, 8.7, 9.6, 10.2], "bonds_at_the_saddle": "H–H 1.59 Å", "log10_prefactor": 13.7}, {"step": "H2* → H2(g)", "times": "4", "rev-vdW-DF2": [0.58, 0.58, 9.0, 9.9, 10.6], "r²SCAN+rVV10": [0.73, 0.73, 7.4, 8.6, 9.5], "optB88-vdW": [0.52, 0.52, 9.7, 10.5, 11.1], "RPBE": [0.37, 0.37, 11.2, 11.7, 12.1], "log10_prefactor": 15.0}]}]}, "competing_reactions": {"fastest_steps_of_each_reactant_and_ligand": {"Ni(CO)4*": [{"step": "Ni(CO)4* → Ni(CO)3* + CO*", "note": "Its lowest proposed path had no saddle. Any further barrier is the height of a pose on that path over the lowest one.", "rev-vdW-DF2": [-1.9, 0.08, 11.2, 11.3, 11.4], "r²SCAN+rVV10": [-2.14, 0.0, 12.8, 12.6, 12.5], "optB88-vdW": [-1.71, 0.21, 9.9, 10.2, 10.5], "RPBE": [-1.65, 0.41, 7.7, 8.4, 8.9], "log10_prefactor": 12.0}, {"step": "Ni(CO)4* → Ni(CO)4(g)", "rev-vdW-DF2": [2.02, 2.02, -4.0, -0.4, 2.1], "r²SCAN+rVV10": [2.21, 2.21, -6.0, -2.0, 0.7], "optB88-vdW": [2.09, 2.09, -4.6, -0.9, 1.7], "RPBE": [0.99, 0.99, 7.1, 8.7, 9.9], "log10_prefactor": 17.4}], "SiH3N(CH3)2*": [{"step": "SiH3N(CH3)2* → SiH2N(CH3)2* + H*", "values": "as above"}, {"step": "SiH3N(CH3)2* → N(CH3)2* + SiH3*", "rev-vdW-DF2": [-0.28, 0.89, 3.4, 5.1, 6.3], "r²SCAN+rVV10": [-0.41, 0.93, 3.0, 4.7, 6.0], "optB88-vdW": [-0.17, 0.89, 3.4, 5.1, 6.3], "RPBE": [-0.08, 1.05, 1.7, 3.7, 5.1], "bonds_at_the_saddle": "N–Si 2.17 Å", "log10_prefactor": 13.0}, {"step": "SiH3N(CH3)2* → SiH3N(CH3)2(g)", "rev-vdW-DF2": [2.26, 2.26, -4.7, -0.6, 2.3], "r²SCAN+rVV10": [2.56, 2.56, -7.9, -3.2, 0.0], "optB88-vdW": [2.16, 2.16, -3.6, 0.3, 3.0], "RPBE": [1.14, 1.14, 7.2, 9.2, 10.6], "log10_prefactor": 19.3}], "CO*": [{"step": "CO* → CO(g)", "values": "as above"}, {"step": "CO* → C* + O*", "rev-vdW-DF2": [1.3, 2.29, -12.4, -8.3, -5.4], "r²SCAN+rVV10": [1.13, 2.31, -12.7, -8.5, -5.5], "optB88-vdW": [1.38, 2.23, -11.8, -7.8, -4.9], "RPBE": [1.65, 2.73, -17.1, -12.2, -8.7], "bonds_at_the_saddle": "C–O 1.96 Å", "log10_prefactor": 11.9}]}, "the_precursor_alone": {"about": "One dose and purge of the precursor on the clean face at 400 °C, in rev-vdW-DF2's simulation.", "gases_given_off_less_taken_up_per_nm2": {"CO(g)": 620000, "Ni(CO)4(g)": -160000}, "left_on_each_nm2": {"Ni*": 3.9}, "one_of_its_routes": "Ni(CO)4(g) → Ni(s) + 4 CO(g)", "steps": [{"step": "Ni(CO)4(g) → Ni(CO)4*", "values": "as above"}, {"step": "Ni(CO)4* → Ni(CO)3* + CO*, with no saddle by assumption", "values": "as above"}, {"step": "Ni(CO)3* → Ni(CO)2* + CO*", "values": "as above"}, {"step": "Ni(CO)2* → Ni(CO)* + CO*", "values": "as above"}, {"step": "Ni(CO)* → Ni* + CO*", "values": "as above"}, {"step": "CO* → CO(g)", "times": "4", "values": "as above"}, {"step": "Ni* → Ni(s)", "values": "as above"}]}, "by_thermodynamics": {"about": "Each reactant's most favourable overall reaction by itself or with the film, whatever its rate, among the calculated solids and this network's gases, by rev-vdW-DF2's free energy at 300 °C.", "Ni(CO)4": {"reaction": "74/7 Ni2Si(s) + Ni(CO)4(g) → 5/7 Ni31Si12(s) + 2 SiO2(s) + 4 C(s)", "electronic energy, and free energy at 200, 300 and 400 °C with each gas at 1 bar, in eV": {"rev-vdW-DF2": [-9.59, -7.83, -7.49, -7.15], "r²SCAN+rVV10": [-10.55, -8.79, -8.45, -8.11], "optB88-vdW": [-10.3, -8.54, -8.2, -7.86], "RPBE": [-7.11, -5.35, -5.01, -4.67]}, "agreement": "The functionals agree on the sign at 300 °C, where they differ by up to 3.44 eV, or 47% of its mean size."}, "SiH3N(CH3)2": {"reaction": "SiH3N(CH3)2(g) → 1/4 Si3N4(s) + 1/4 SiC(s) + H2(g) + 7/4 CH4(g)", "electronic energy, and free energy at 200, 300 and 400 °C with each gas at 1 bar, in eV": {"rev-vdW-DF2": [-2.97, -3.84, -4.0, -4.16], "r²SCAN+rVV10": [-3.24, -4.11, -4.27, -4.43], "optB88-vdW": [-3.0, -3.87, -4.04, -4.19], "RPBE": [-2.63, -3.5, -3.66, -3.82]}, "agreement": "The functionals agree on the sign at 300 °C, where they differ by up to 0.61 eV, or 15% of its mean size."}}, "decomposition_in_the_gas": {"method": "Single points in Gaussian bases in our DFT code, on PBE0-D3(BJ) structures, for the single steps that a search with the learned potential OrbMol-v2 found likeliest. Saddles have transition-state theory's rates, and bonds that break without one a ceiling, from rejoining at every collision. The rates are for 10 Pa of the vapour in 100 Pa of N2, and are forward ones alone, so less is lost where the products rejoin. Surfaces, chains and routes of several steps aren't counted, and can be far faster. Against 5 measured rates of silanes' and aluminium alkyls' eliminations at high pressure, the rates were off by a mean factor of 18.1 in ωB97M-V, 19.8 in PBE0-D3(BJ) and 86.0 in r²SCAN-D4. As free-energy barriers, in ωB97M-V, 8 differences between them of over 0.2 eV (0.68 on average) were 29% off, and 100% had the right sign. So ωB97M-V missed our pass mark (tenfold, with differences under 50% off and 85% right in sign). No transition metal's rate was checked, nor the slowing at low pressure. These rates aren't in the simulation.", "Ni(CO)4": {"fastest_at_400_°C": "Ni(CO)4 → Ni(CO)3 + CO", "doubts": ["Some of these results are doubtful; see the notes after them."], "log10 of a ceiling on the calculated channels' forward rate per second at 200, 300 and 400 °C": {"ωB97M-V": [4.4, 5.4, 6.0], "PBE0-D3(BJ)": [3.4, 4.7, 5.5], "r²SCAN-D4": [1.8, 3.6, 4.7], "ωB97M(2)": [0.3, 2.5, 3.9], "CCSD(T)": [2.6, 4.2, 5.1]}, "notes_on_the_results": {"doubts": ["ωB97M-V's energy of Ni(CO)4 → Ni(CO)3 + CO is 29 kJ/mol below CCSD(T)'s 131 (both electronic), so the main value is unsure."]}}, "SiH3N(CH3)2": {"fastest_at_400_°C": "SiH3N(CH3)2 → SiHN(CH3)2 + H2", "log10 of the calculated channels' forward rate per second at 200, 300 and 400 °C": {"ωB97M-V": [-14.8, -9.8, -6.3], "PBE0-D3(BJ)": [-13.4, -8.7, -5.3], "r²SCAN-D4": [-12.9, -8.3, -4.9], "ωB97M(2)": [-15.8, -10.6, -7.0], "CCSD(T)": [-15.0, -10.0, -6.5]}}}}, "simulated_growth": {"about": "Simulated every 25 °C. Growth is the metal's atoms a nm² in the last cycle, and counts from 0.15. It's unlimited, as in chemical vapour deposition, if it's over 30 or if a dose of the precursor by itself still deposits over a quarter as much after 200 to 1,900 s of it, on the shared steps, which lack any traps or routes that this cycle's add. That deposit may then still be changing, by tenfold or more. What one reactant deposits otherwise is named at about that share, and etching is a net loss of the metal. Such rates assume an endless supply of gas. Self-limited growth needn't be saturated, since the cycle may clear the residues that stop a reactant by itself. A window is where growth is self-limited, the metal's share of the deposit is within 9 at.% of the film's, the precursor doesn't go on depositing with its residues, and no foreign solid is named. One is named only if it's favoured at the end of every dose (in unlimited growth, of the precursor's), among the elements and the incomplete set of compounds, nearly all binary, that were calculated. The face also has to hold over one atom a nm² of each of its foreign elements, even if only in whole ligands, so a solid may be favoured within a window too. Of several, the one that gains most for each of its atoms is named, though another may be more stable. All four functionals put every checked deposition from a halide, a carbonyl or RuO4 too far uphill, by about half of its enthalpy's mean size, so a lack of growth, or etching, may be false even where they agree.", "doubt": "Any metal from the precursor by itself grows at this compound face's rates, though it would soon cover the face, so such growth may be false. The precursor's carbon has no sink in the model's main runs, so any that stays shuts the face, and limits the growth by assumption. A lack of deposition by the precursor alone, or a window's upper end, is therefore no sign that it's stable. In the other limit, if its carbon can also become graphite with no barrier, which may be too easy, the precursor alone first goes on depositing at 50 °C in rev-vdW-DF2. Only bare C atoms and chains become graphite, so any other fragments can jam the face, and delay that by over 100 K. Near or below the simulated amounts of Si*, DFT's layers rebuild the face or react, so their saturation is unsure, and a real face may go on reacting.", "rev-vdW-DF2": {"outcomes": {"50 to 650 °C": "unlimited growth, off the film's composition, with solid C favoured"}, "°C": [100, 150, 200, 250, 300, 350, 400], "Ni in a cycle": [540, 8100, 45000, 140000, 170000, 160000, 160000], "Si in a cycle": [1100, 16000, 91000, 280000, 330000, 320000, 310000], "Ni from the precursor alone, with no sink for its carbon": [1600, 10000, 51000, 150000, 170000, 160000, 160000], "Ni from the precursor alone, if its residues can form solids, and its carbon graphite, with no barrier": [1600, 10000, 51000, 150000, 170000, 160000, 160000], "C left in broken ligands by its first dose": [0, 0, 0, 0, 0, 0, 0]}, "r²SCAN+rVV10": {"outcomes": {"50 to 650 °C": "unlimited growth, off the film's composition, with solid C favoured"}, "°C": [100, 150, 200, 250, 300, 350, 400], "Ni in a cycle": [210, 4200, 21000, 84000, 160000, 160000, 160000], "Si in a cycle": [420, 8400, 43000, 170000, 320000, 320000, 310000], "Ni from the precursor alone, with no sink for its carbon": [680, 4600, 22000, 91000, 160000, 160000, 160000], "Ni from the precursor alone, if its residues can form solids, and its carbon graphite, with no barrier": [680, 4600, 22000, 91000, 160000, 160000, 160000], "C left in broken ligands by its first dose": [0, 0, 0, 0, 0, 0, 0]}, "optB88-vdW": {"outcomes": {"50 °C": "unlimited growth, off the film's composition", "75 to 650 °C": "unlimited growth, off the film's composition, with solid C favoured"}, "°C": [100, 150, 200, 250, 300, 350, 400], "Ni in a cycle": [1400, 19000, 120000, 170000, 170000, 160000, 160000], "Si in a cycle": [2800, 37000, 240000, 340000, 300000, 210000, 180000], "Ni from the precursor alone, with no sink for its carbon": [5700, 35000, 130000, 170000, 170000, 160000, 160000], "Ni from the precursor alone, if its residues can form solids, and its carbon graphite, with no barrier": [5700, 35000, 130000, 170000, 170000, 160000, 160000], "C left in broken ligands by its first dose": [0, 0, 0, 0, 0, 0, 0]}, "RPBE": {"outcomes": {"50 °C": "unlimited growth, off the film's composition", "75 to 100 °C": "unlimited growth, off the film's composition, with solid C favoured", "125 °C": "unlimited growth, with solid C favoured; a dose converts or removes nearly all of the main solid within reach, so the amounts may depend on that assumed depth", "150 °C": "unlimited growth, off the film's composition, with solid C favoured; a dose converts or removes nearly all of the main solid within reach, so the amounts may depend on that assumed depth", "175 to 350 °C": "unlimited growth, off the film's composition, with solid C favoured", "375 to 500 °C": "unlimited growth, with solid C favoured", "525 to 650 °C": "unlimited growth"}, "°C": [100, 150, 200, 250, 300, 350, 400], "Ni in a cycle": [59, 380, 1700, 7500, 28000, 84000, 140000], "Si in a cycle": [18, 380, 1700, 7500, 28000, 65000, 87000], "Ni from the precursor alone, with no sink for its carbon": [59, 320, 1700, 7500, 28000, 84000, 140000], "Ni from the precursor alone, if its residues can form solids, and its carbon graphite, with no barrier": [59, 320, 1700, 7500, 28000, 84000, 140000], "C left in broken ligands by its first dose": [0, 0, 0, 0, 0, 0, 0]}, "rev-vdW-DF2, if every adsorbate crowds every other": {"50 °C": "unlimited growth, off the film's composition", "75 to 250 °C": "unlimited growth, off the film's composition, with solid C favoured", "275 °C": "unlimited growth, with solid C favoured", "300 to 575 °C": "unlimited growth, off the film's composition, with solid C favoured", "600 to 650 °C": "unlimited growth, off the film's composition"}}, "one_simulated_cycle": {"about": "Cycle 39 of rev-vdW-DF2's simulation at 50 °C, on each nm². Only the largest amounts are given.", "doses": [{"dose": "Ni(CO)4", "gases_given_off_less_taken_up": {"CO(g)": 250, "Ni(CO)4(g)": -62, "H2(g)": 0.0072}, "left_after_its_purge": {"CH3NC*": 5.7}, "change_in_solids": {"NiSi2(s)": -5.0, "Ni3Si(s)": 3.7, "Ni31Si12(s)": 1.8, "Ni2Si(s)": 0.29}}, {"dose": "SiH3N(CH3)2", "gases_given_off_less_taken_up": {"H2(g)": 250, "SiH3N(CH3)2(g)": -120, "CH3NCH2(g)": 120}, "left_after_its_purge": {"Si*": 15, "CH3NC*": 5.7}, "change_in_solids": {"NiSi2(s)": 67, "Ni3Si(s)": -3.7, "Ni31Si12(s)": -1.8, "Ni2Si(s)": -0.29}}]}, "simulated_window_up_to_400_°C": {"rev-vdW-DF2": "none", "r²SCAN+rVV10": "none", "optB88-vdW": "none", "RPBE": "none", "agreement": "No functional has one.", "rev-vdW-DF2, if every adsorbate crowds every other": "none"}}